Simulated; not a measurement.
{"formula": "RbSnCl2F", "space_group": "P2_1/m", "property": "Mössbauer parameters", "of": {"nucleus": "119Sn"}, "method": {"name": "r²SCAN+rVV10", "program": "dft", "known_error": "In our tests its isomer shifts missed 27 measured ones by 0.12 mm/s on average, and its splittings were typically a quarter off, and too large for tin(II)."}, "notes": ["The parameters are for atoms at rest. Velocities are for the γ ray of 23.87 keV. The splitting has the sign of eQVzz, for the excited level's tabulated quadrupole moment Q of −132 mb (Stone, IAEA, INDC(NDS)-0833, 2021).", "The isomer shift is against CaSnO₃ or SnO₂, from the density at the nucleus by a straight line that is fitted to the measured shifts of 27 sites. How well it ranks similar crystals hasn't been tested.", "Spin–orbit coupling is left out, which can move the gradients at and beside Sn. In our tests it moved some heavy elements' by next to nothing, and Bi's in Bi₂Se₃ by over half.", "The remaining notes are on the crystal's structure and ground state.", "The gap of a halide in r²SCAN+rVV10 is typically 25 to 35% too narrow, by our tests."], "structure": {"cell": {"a": 7.964, "b": 4.156, "c": 7.996, "beta": 106.48}, "sites": [["Rb", "2e", 0.1624, 0.25, 0.3471], ["Sn", "2e", 0.64, 0.25, 0.1684], ["Cl", "2e", 0.1455, 0.25, 0.8964], ["Cl", "2e", 0.5171, 0.25, 0.6884], ["F", "2e", 0.8209, 0.25, 0.4069]], "relaxed_in": "r²SCAN+rVV10", "starting_structure": "a guess, made by putting other elements into another crystal's structure, and relaxing or resizing it with learned potentials"}, "values": {"sites": {"Sn": {"isomer_shift_mm_per_s": 3.67, "quadrupole_splitting_mm_per_s": 1.61, "Vzz_1e21_V_per_m2": -19.3, "asymmetry": 0.18, "Vzz_axis": "towards a neighbouring F"}}}, "ground_state": {"method": "r²SCAN+rVV10", "program": "dft", "energy_above_hull_meV_per_atom": 0, "magnetic_order": "none"}, "notes_on_the_results": {"notes": ["By Löwdin's projections, Sn's valence shell holds 1.81 s and 1.38 p electrons, of which the p orbital along the axis of Vzz holds 0.49 electrons, and the two across it 0.44 each on average. These counts move charge from anions to cations, so they compare only between sites with like neighbours, and to about 0.03 electron. In our tests an imbalance of under 0.2 electron followed the gradient poorly. In a few test crystals an s electron was worth about +3.6 mm/s of shift, and a p electron −0.4.", "The remaining notes are on the crystal's structure and ground state.", "The crystal's relaxation began in space group P-1 with 10 atoms in the primitive cell, and ended within 0.03 Å of the higher symmetry of space group P2_1/m."]}, "run_times": {"this_property": ["r²SCAN+rVV10 single point with electric field gradients (10 atoms, 160 k-points): 17 s on 16 vCPUs (Intel Xeon).", "r²SCAN+rVV10 single point (10 atoms, 160 k-points): 17 s on 16 vCPUs (Intel Xeon).", "Together these used 9.1 vCPU-minutes."]}}